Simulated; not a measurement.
{"formula": "Ba2AgAu6Si", "space_group": "R-3m", "property": "relaxed structure and formation energy", "method": {"name": "r²SCAN", "program": "dft", "known_error": "On alloys and other crystals with few anions or none in our tests, it missed measured formation enthalpies by 0.05 eV per atom and volumes by 1.5% on average. Its competing phases and elements may have used any of our builds. Put on one zero, their energies agreed within 0.13 meV per atom in nine of ten, but about one magnetic run in fifty ended in another state."}, "notes": ["A learned potential took the relaxation's first steps, and DFT finished it. No distortion of lower symmetry was looked for, except any that an order of spins or orbitals brings, so the crystal may be unstable against one.", "The values with spin–orbit coupling rest on a further run, with no atom moved. All the others leave it out.", "The hull is built from a list of measured and predicted phases of these elements, in the same method. Most of those were relaxed by a learned potential and then loosely by DFT, which in a few left the potential's cell as it was.", "In our tests the cohesive energies of 22 transition metals missed by 0.4 eV per atom on average, and a compound carries its elements' errors in proportion.", "The states at the Fermi level are averaged over about 0.1 eV.", "The formation energy is relative to bcc Ba, fcc Ag, fcc Au and diamond Si.", "Our list of phases has no other structure of this formula, so none was compared."], "values": {"formation_energy_eV_per_atom": -0.511, "energy_above_hull_meV_per_atom": 57, "cohesive_energy_eV_per_atom": 3.73, "band_gap_eV": 0.0, "states_at_fermi_level_per_eV_per_atom": 0.4, "unenhanced_sommerfeld_coefficient_mJ_per_K2_per_mol_of_atoms": 0.95, "density_g_per_cm3": 10.75, "volume_Å3_per_atom": 24.6, "magnetic_order": "none", "formation_energy_with_spin_orbit_eV_per_atom": -0.512, "band_gap_with_spin_orbit_eV": 0.0, "states_at_fermi_level_with_spin_orbit_per_eV_per_atom": 0.42, "dimensions_of_bonding": 3, "is_polar": false, "nearest_neighbours_Å": {"Au–Si": 2.43, "Ag–Au": 2.71, "Ba–Au": 3.55}, "neighbours": {"Ba": "12 Au (6 at 3.55, 3 at 3.61 and 3 at 3.84 Å), 3 Ag at 3.99 Å, 1 Si at 4.16 Å and 3 Ba at 4.34 Å [3 more Si at 4.44 Å]", "Ag": "6 Au at 2.71 Å and 6 Ba at 3.99 Å [icosahedron]", "Au": "1 Si at 2.43 Å, 1 Ag at 2.71 Å, 4 Au (2 at 2.87 and 2 at 3.01 Å) and 4 Ba (2 at 3.55, 1 at 3.61 and 1 at 3.84 Å) [2 more Au at 3.82 Å]", "Si": "6 Au at 2.43 Å"}, "lowest_mixture_of_other_formulas": [{"formula": "BaAu3Si", "space_group": "P4/nmm", "share_of_atoms": 0.5, "formation_energy_eV_per_atom": -0.612, "structure_is_from": "OQMD"}, {"formula": "BaAu2", "space_group": "P6/mmm", "share_of_atoms": 0.233, "formation_energy_eV_per_atom": -0.816, "structure_is_from": "the Materials Project"}, {"formula": "Ag3Au", "space_group": "Pm-3m", "share_of_atoms": 0.133, "formation_energy_eV_per_atom": -0.059, "structure_is_from": "the Materials Project"}, {"formula": "BaAu5", "space_group": "P6/mmm", "share_of_atoms": 0.133, "formation_energy_eV_per_atom": -0.486, "structure_is_from": "the Materials Project"}], "energy_above_that_mixture_meV_per_atom": 57}, "structure": {"cell": {"a": 6.691, "c": 19.029}, "sites": [["Ba", "6c", 0, 0, 0.2813], ["Ag", "3a", 0, 0, 0], ["Au", "18h", 0.143, 0.857, 0.113], ["Si", "3b", 0, 0, 0.5]], "relaxed_in": "r²SCAN", "before_relaxation": {"source": "a calculated one from the Alexandria database", "space_group": "C2/m", "cell": {"a": 11.754, "b": 6.69, "c": 7.558, "beta": 121.42}, "sites": [["Ba", "4i", 0.2799, 0, 0.8415], ["Ag", "2a", 0, 0, 0], ["Au", "4i", 0.2562, 0, 0.3341], ["Au", "8j", 0.041, 0.2165, 0.3367], ["Si", "2d", 0, 0.5, 0.5]]}}, "notes_on_the_results": {"notes": ["The crystal's relaxation began in space group C2/m with 10 atoms in the primitive cell, and ended within 0.03 Å of the higher symmetry of space group R-3m.", "No lower state came from starting with parallel spins."]}, "run_times": {"relaxation_and_ground_state": ["The learned potential PET-MAD, first guess at the structure, which DFT may not use (10 atoms): 12 s on 4 vCPUs (AMD EPYC).", "r²SCAN single point, 2 runs (10 atoms): 13 s (135 k-points, light settings) and 16 s (36 k-points, spin-polarised) on 4 vCPUs (AMD EPYC).", "r²SCAN single point, 2 runs (10 atoms, 135 k-points, spin-polarised, light settings): 9 to 12 s each on 16 vCPUs (AMD EPYC).", "r²SCAN relaxation, 2 runs (10 atoms): 16 s (144 k-points, 6 steps) and 23 s (384 k-points, 4 steps) on 16 vCPUs (AMD EPYC).", "r²SCAN single point with band energies (10 atoms, 192 k-points, bands at 258 k-points): 13 s on 16 vCPUs (AMD EPYC).", "r²SCAN single point with density of states (10 atoms, 100 k-points, 800-point k-mesh for the density of states): 12 s on 16 vCPUs (AMD EPYC).", "r²SCAN+SOC single point with density of states (10 atoms, 100 k-points, 800-point k-mesh for the density of states): 65 s on 16 vCPUs (AMD EPYC).", "Together these used 43 vCPU-minutes."]}}